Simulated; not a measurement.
{"formula": "Ba3Au2Sn4", "space_group": "C2/m", "property": "optical response and colour of a metal", "method": {"name": "r²SCAN", "program": "dft", "known_error": "In our tests on 21 metals, its reflectance near 633 nm missed the measured one by 4 percentage points in the median, but by 19 to 28 in copper, TiN and AuAl₂, and in an earlier test by 38 in VN."}, "notes": ["The spectrum is that of independent particles, without local fields or spin–orbit coupling. The free electrons' damping isn't calculated, but taken as 0.1 eV. The transitions between bands are smeared by 0.1 eV, and their lifetimes, which would smooth peaks and dips, are left out.", "A reflectance is a flat surface's at normal incidence, and the colour is that of its mirror reflection in daylight. They and ε are means over polarisations. The film is free-standing and has that mean ε, and the sunlight is AM1.5G. The sphere is far smaller than the wavelength, and a value for a range is a mean over photon energy. The dip is the lowest clear local minimum from 390 to 750 nm, and its place is only rough.", "r²SCAN puts the filled d bands of Au too high, so any transitions from them begin too low, in a true metal by some tenths of an eV.", "The lowest plasmon is taken as the first energy at which ε₁ rises through zero with an ε₂ under 2, or under 5 if that zero is sharp. The strongest peak of energy loss can lie far higher. Over 8 eV ε₁ often grazes zero, so the plasmon can be many eV wide, and another zero could have counted. Its energy hasn't been tested against measurement."], "caution": "The crystal's structure or ground state is in some doubt; see the notes after the results.", "structure": {"cell": {"a": 13.093, "b": 4.778, "c": 9.697, "beta": 98.08}, "sites": [["Ba", "2a", 0, 0, 0], ["Ba", "4i", 0.3343, 0, 0.3383], ["Au", "4i", 0.3949, 0, 0.7194], ["Sn", "4i", 0.0562, 0, 0.3833], ["Sn", "4i", 0.2762, 0, 0.928]], "relaxed_in": "r²SCAN", "starting_structure": "a calculated one from the Alexandria database"}, "values": {"unscreened_plasma_energy_of_free_electrons_eV": 2.19, "least_unscreened_plasma_energy_over_polarisations_eV": 1.27, "polarisation_of_plasmon_and_onset": "in the direction in which the crystal conducts best", "lowest_plasmon_eV": 10.3, "interband_onset_eV": null, "reflectance_percent": {"450 nm": 39, "550 nm": 42, "633 nm": 44, "650 nm": 44}, "permittivity_at_633_nm": {"ε1": 2.3, "ε2": 13}, "dip_in_reflectance": {"wavelength_nm": 470, "reflectance_percent": 38}, "interband_ε2": {"0.5 eV": 30, "0.75 eV": 25, "1 eV": 18, "1.25 eV": 18, "1.5 eV": 18, "2 eV": 13, "3 eV": 11, "5 eV": 6.4}, "colour_CIELAB": {"L*": 71, "a*": 1, "b*": 3, "C*": 4}, "sunlight_absorbed_by_an_opaque_piece_percent": 55, "daylight_through_a_10_nm_film_percent": 37, "width_of_hyperbolic_range_eV": 0.0, "absorption_of_a_small_sphere_in_water_um2_per_um3": {"400 to 700 nm": 15, "700 to 1350 nm": 5.9}, "mean_interband_ε2_from_800_to_2500_nm": 21}, "ground_state": {"method": "r²SCAN", "program": "dft", "energy_above_hull_meV_per_atom": 4, "magnetic_order": "none"}, "notes_on_the_results": {"notes": ["The free electrons' plasma energy is 2.19 eV (2.8 along b, 2.1 at 33° from a and 1.3 at 41° from c). The plasmon is given for light polarised in the direction in which the crystal conducts best. That polarisation's ε₁ first rises through zero at 0.50 eV, but with an ε₂ of 31 that is too damped to count as a plasmon. The lowest zero that is sharp, or has little loss, is the plasmon at 10.30 eV.", "For light polarised in the direction in which the crystal conducts best, the ε₂ of the transitions between bands is already over 1 at 0.3 eV, the lowest energy that is looked at, so no onset is given. A clear window, in which it stays under 1 just above the plasmon, is looked for only where the plasmon lies under 5 eV.", "At 633 nm, by axis, ε is −2.9 + 19i at 24° from c, 0.76 + 15i along b and 9.2 + 5.2i at 32° from a. Depending on the polarisation, the reflectance runs from 29 to 56%, a contrast of 27 points.", "The absorption of a small sphere of it in water has no strong, clear peak between 0.5 and 5 eV, but rises to 77 μm² per μm³ by 5 eV. The sphere's plasmon needs ε₁ near −3.5 and a small ε₂.", "From 2.78 eV to 5.64 eV, ε₁ is negative for one polarisation and positive for another, and that is the widest of several such stretches. But to count as hyperbolic it has to be larger in size than ε₂ in both, and no such range is 0.05 eV wide. Within that stretch it comes nearest at 3.92 eV, where ε is −3.7 + 7.0i at 29° from c and 6.0 + 8.3i at 37° from a.", "The remaining notes are on the crystal's structure and ground state.", "The crystal's relaxation moved far from the starting structure."]}, "run_times": {"this_property": ["r²SCAN single point with independent-particle optics (9 atoms, 200 k-points, 100-point k-mesh for the optics, 159 bands, k·p interpolation between the k-points): 2.7 min on 4 vCPUs (AMD EPYC)."]}}